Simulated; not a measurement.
{"formula": "NH4MnAs3S6", "space_group": "R3", "property": "magnetic ground state among collinear orders", "method": {"name": "r²SCAN", "program": "dft", "known_error": "On insulators without a U in our tests, it told rightly whether a magnet has a net moment or is an antiferromagnet in 124 of 135, missed measured ordered moments by 0.4 μB on average, and gave an order to 9 of 22 that really have none. Its competing phases and elements may have used one too. Put on one zero, their energies agreed within 0.13 meV per atom in nine of ten, but about one magnetic run in fifty ended in another state."}, "notes": ["The moments are spins alone, and a site's is that within a sphere whose radius is about 0.4 of its atom's shortest bond."], "caution": "Some of these results are doubtful; see the notes after them.", "structure": {"cell": {"a": 9.262, "c": 11.117}, "sites": [["N", "3a", 0, 0, 0], ["H", "3a", 0, 0, 0.0922], ["H", "9b", 0.0488, 0.1214, 0.9707], ["Mn", "3a", 0, 0, 0.3807], ["As", "9b", 0.15, 0.4415, 0.3285], ["S", "9b", 0.0454, 0.8108, 0.5488], ["S", "9b", 0.1305, 0.4156, 0.9282]], "relaxed_in": "r²SCAN", "starting_structure": "a measured one from the Crystallography Open Database"}, "values": {"magnetic_order": "antiferromagnetic", "kind_of_order_is_decided_in_this_method": true, "net_moment_μB_per_formula_unit": 0.0, "site_moments_μB": {"Mn": [4.31, -4.31]}, "list_of_orders": [{"order": "the ground state's order (spins opposed in 2/3 of the Mn–Mn pairs at 6.51 Å)", "energy_meV_per_magnetic_atom": -2.9}, {"order": "spins opposed in 1/3 of the Mn–Mn pairs at 6.51 Å", "energy_meV_per_magnetic_atom": -2.5}, {"order": "spins opposed in all of the Mn–Mn pairs at 6.51 Å", "energy_meV_per_magnetic_atom": -1.4}, {"order": "parallel spins", "energy_meV_per_magnetic_atom": 0}]}, "ground_state": {"method": "r²SCAN", "program": "dft", "energy_above_hull_meV_per_atom": 0}, "notes_on_the_results": {"notes": ["By their coarse meshes of k-points, the list's energies can be several meV off.", "Spins are opposed in 2/3 of the Mn–Mn pairs at 6.51 Å and in 2/3 at 9.14 Å. The spins form alternating (110) layers, 4.6 Å apart. With its spins parallel, the net moment is 5.00 μB per formula unit, which counts the spin outside the spheres too.", "This is the lowest state found from four collinear starts. The list's distances and energies, per Mn, are from rougher runs with fewer k-points, on the structure relaxed from parallel spins. With the full k-points, and relaxed only where that promised a gain, this state lies 2.8 meV per Mn below parallel spins. Relaxing this order promised next to no gain, so its structure is the one to which the parallel start relaxed.", "Without a U, the gap in r²SCAN of a compound with moments on an open d shell can be several times too narrow."]}}